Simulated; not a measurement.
{"material": "amorphous Sc₀.₆Ta₀.₄O₁.₉ on 4H-SiC", "family": "amorphous insulators on GaN and silicon carbide", "design": {"channel": "4H-SiC", "host": "Sc", "guest": "Ta", "share": 0.4, "nitrogen": 0}, "what": "one cell of amorphous Sc₀.₆Ta₀.₄O₁.₉", "formula": "Sc22Ta14O68", "method": "Quenched from the melt with the learned potential PET-MAD, which also gave the vibrations, and relaxed with its cell in r²SCAN (our DFT code). The gap with vibrations is from one snapshot, so its difference from the gap at rest is noisy. A gap is at Γ. It passes over one filled level for every 20 anions, and up to as many empty ones that are spread over fewer than ten atoms. The optical permittivity is from r²SCAN in VASP.", "check_against_measurements": {"summary": "Barriers for holes were compared with 18 photoemission values from three groups, mostly of simple oxides on GaN. A change of insulator within one group's values was 0.63 eV off, against 1.03 eV for predicting no change, but among the metal oxides alone it was hardly better than predicting no change. Barriers for electrons failed the same check (1.6 eV off, no better than no change), and oxynitrides, the interface's own dipole and the other properties are unchecked.", "properties": {"barrier for holes": {"bar": "missed, with an error in a change of 0.63 eV, where 0.5 was allowed and predicting no change gives 1.03", "least_change_taken_as_resolved": "0.65 eV"}}, "failed": {"barrier for electrons": "an error in a change of 1.63 eV, against a bar of 0.50 and 1.60 for predicting no change"}}, "known_limit": "Against 12 measured cases on GaN and SiC, ten of this method's conduction edges were within about 0.8 eV, as often high as low. MgO's was about 3 eV too low, and that of an oxide of Al and Ti 1.5 eV too high. So a change in the barrier for electrons between insulators was no better than predicting none.", "caveats": ["By our own rule, a cell is partly crystallised if its cations' strongest Bragg peak is over half a perfect crystal's. Glassy ones have 0.15 to 0.4 of it, and some lie between.", "The hybrid's gaps of these glasses can miss those of real films by about 2 eV either way. Silica's is 9.9 eV against a measured 8.9 (Afanas'ev and Stesmans, 2000), and MgO's barriers on GaN are 2.3 eV for holes and 0.1 for electrons, against a measured 1.2 and 2.8 (Supardan and colleagues, 2019)."], "quench_ps": 14.1, "partly_crystallised": false, "density_g_cm3": 5.401, "optical_permittivity_zz": 3.969, "gap_ev": {"r2scan": 4.042, "hse06": 5.158, "dielectric_dependent_pbe0": 5.943, "dielectric_dependent_pbe0_with_vibrations": 5.617}, "cations": {"Sc": {"anions_around": 5.955, "median_bond_angstrom": 2.11}, "Ta": {"anions_around": 5.571, "median_bond_angstrom": 1.956}}, "largest_force_left_ev_angstrom": 0.048, "structure_from_learned_potential": {"lattice_angstrom": [[11.245, 0.0, 0.0], [0.0, 11.245, 0.0], [0.0, 0.0, 11.245]], "sites_fractional": [["O", 0.6481, 0.7453, 0.801], ["O", 0.8895, 0.4552, 0.35], ["O", 0.9631, 0.6337, 0.5283], ["O", 0.131, 0.4769, 0.5351], ["O", 0.1247, 0.1954, 0.5065], ["O", 0.2065, 0.5441, 0.2772], ["Ta", 0.2309, 0.7425, 0.864], ["Ta", 0.865, 0.7469, 0.4432], ["Sc", 0.5902, 0.6054, 0.4775], ["O", 0.4041, 0.2686, 0.1965], ["Sc", 0.5136, 0.1431, 0.2765], ["O", 0.187, 0.7059, 0.4533], ["O", 0.6756, 0.1887, 0.3584], ["Ta", 0.765, 0.2343, 0.0701], ["Ta", 0.3897, 0.2825, 0.7952], ["O", 0.2035, 0.3436, 0.8663], ["Sc", 0.347, 0.8218, 0.4913], ["O", 0.3103, 0.3858, 0.3878], ["O", 0.846, 0.7494, 0.9654], ["O", 0.2006, 0.8814, 0.5835], ["Sc", 0.863, 0.3709, 0.7799], ["Sc", 0.4221, 0.5425, 0.712], ["Sc", 0.8945, 0.8072, 0.1508], ["O", 0.8989, 0.7172, 0.7425], ["O", 0.7379, 0.6947, 0.5564], ["O", 0.8396, 0.2079, 0.7011], ["Sc", 0.9431, 0.462, 0.5185], ["O", 0.7152, 0.8389, 0.151], ["O", 0.5525, 0.0254, 0.7917], ["O", 0.6412, 0.4761, 0.3712], ["Sc", 0.1005, 0.8573, 0.3436], ["O", 0.3882, 0.6906, 0.8076], ["O", 0.3924, 0.1781, 0.9334], ["O", 0.1845, 0.6293, 0.7318], ["Ta", 0.7375, 0.0604, 0.4333], ["O", 0.3023, 0.8978, 0.8469], ["Sc", 0.0789, 0.7505, 0.6158], ["O", 0.4764, 0.7759, 0.1919], ["O", 0.3054, 0.7389, 0.0286], ["Sc", 0.1455, 0.4467, 0.7263], ["O", 0.7646, 0.8895, 0.3926], ["O", 0.7311, 0.3819, 0.1473], ["O", 0.4519, 0.5282, 0.2297], ["Ta", 0.7635, 0.5047, 0.2592], ["Sc", 0.2928, 0.251, 0.5182], ["Sc", 0.9166, 0.5738, 0.9713], ["Sc", 0.2199, 0.9915, 0.7137], ["O", 0.5882, 0.56, 0.6579], ["O", 0.3894, 0.5948, 0.5243], ["O", 0.6243, 0.1537, 0.1271], ["Ta", 0.2464, 0.5482, 0.4442], ["O", 0.0591, 0.0735, 0.7157], ["Sc", 0.4827, 0.0834, 0.6166], ["Ta", 0.992, 0.1714, 0.6066], ["O", 0.0117, 0.4592, 0.8495], ["O", 0.5671, 0.6138, 0.0147], ["O", 0.3136, 0.3858, 0.6585], ["O", 0.9761, 0.857, 0.5021], ["O", 0.8289, 0.6062, 0.1325], ["O", 0.1972, 0.3276, 0.1257], ["O", 0.6643, 0.0572, 0.5793], ["O", 0.0984, 0.1759, 0.0011], ["Ta", 0.3201, 0.411, 0.2139], ["Sc", 0.1544, 0.6269, 0.1155], ["O", 0.3141, 0.1468, 0.6802], ["O", 0.0394, 0.4855, 0.0771], ["O", 0.5186, 0.7634, 0.4227], ["O", 0.9753, 0.9202, 0.0068], ["O", 0.4292, 0.911, 0.6257], ["Sc", 0.4892, 0.8568, 0.7946], ["Ta", 0.9362, 0.849, 0.8562], ["O", 0.4255, 0.1548, 0.4552], ["O", 0.833, 0.9577, 0.7966], ["O", 0.0072, 0.34, 0.6534], ["O", 0.0857, 0.6878, 0.9546], ["O", 0.7034, 0.1667, 0.9229], ["O", 0.0961, 0.8448, 0.7843], ["Ta", 0.7416, 0.6252, 0.7211], ["O", 0.952, 0.7208, 0.3035], ["O", 0.4417, 0.4298, 0.8463], ["Sc", 0.5373, 0.0664, 0.9862], ["O", 0.5814, 0.9832, 0.3335], ["Ta", 0.6162, 0.8243, 0.2952], ["O", 0.8159, 0.4786, 0.64], ["O", 0.5255, 0.2402, 0.714], ["O", 0.2889, 0.9027, 0.3488], ["O", 0.8777, 0.1534, 0.1514], ["O", 0.4207, 0.0404, 0.1329], ["Sc", 0.7184, 0.0917, 0.7624], ["Sc", 0.2844, 0.163, 0.0831], ["Ta", 0.4341, 0.6351, 0.1003], ["Sc", 0.6642, 0.761, 0.9873], ["O", 0.7782, 0.5259, 0.8581], ["Sc", 0.0225, 0.0507, 0.1155], ["O", 0.973, 0.9399, 0.2461], ["O", 0.3035, 0.5208, 0.0682], ["O", 0.7174, 0.6787, 0.3309], ["O", 0.8976, 0.3097, 0.9634], ["O", 0.5446, 0.8852, 0.9685], ["Sc", 0.3093, 0.8963, 0.1746], ["O", 0.1563, 0.782, 0.195], ["Ta", 0.0763, 0.3427, 0.9834], ["O", 0.1934, 0.0308, 0.1568], ["O", 0.8911, 0.1075, 0.4818]]}, "structure_after_r2scan": {"lattice_angstrom": [[11.117, 0.037, -0.005], [0.037, 11.417, -0.155], [-0.005, -0.155, 11.17]], "sites_fractional": [["O", 0.6515, 0.7485, 0.8011], ["O", 0.8885, 0.4559, 0.3423], ["O", 0.9612, 0.6287, 0.5232], ["O", 0.1299, 0.4758, 0.5331], ["O", 0.1241, 0.1982, 0.5001], ["O", 0.2243, 0.5554, 0.2742], ["Ta", 0.2325, 0.744, 0.8638], ["Ta", 0.8619, 0.7401, 0.4423], ["Sc", 0.5865, 0.6065, 0.4794], ["O", 0.4097, 0.2689, 0.1964], ["Sc", 0.5148, 0.1411, 0.278], ["O", 0.1847, 0.7033, 0.4548], ["O", 0.6785, 0.1825, 0.3607], ["Ta", 0.7624, 0.2337, 0.0706], ["Ta", 0.3879, 0.2829, 0.7965], ["O", 0.2008, 0.3401, 0.8625], ["Sc", 0.3427, 0.8215, 0.4914], ["O", 0.309, 0.3882, 0.3832], ["O", 0.8507, 0.7493, 0.9713], ["O", 0.1907, 0.8805, 0.5791], ["Sc", 0.8611, 0.3719, 0.7778], ["Sc", 0.4209, 0.5406, 0.7152], ["Sc", 0.9032, 0.817, 0.1528], ["O", 0.9023, 0.7146, 0.7433], ["O", 0.7355, 0.6932, 0.5581], ["O", 0.8426, 0.206, 0.7033], ["Sc", 0.9422, 0.4579, 0.513], ["O", 0.7182, 0.8369, 0.1564], ["O", 0.5549, 0.0238, 0.7903], ["O", 0.639, 0.4733, 0.3789], ["Sc", 0.0974, 0.8568, 0.3491], ["O", 0.3916, 0.6939, 0.8059], ["O", 0.3917, 0.1815, 0.9341], ["O", 0.1862, 0.6275, 0.7313], ["Ta", 0.7396, 0.0547, 0.432], ["O", 0.3033, 0.8979, 0.8512], ["Sc", 0.0746, 0.7466, 0.6169], ["O", 0.4771, 0.7721, 0.1913], ["O", 0.3061, 0.7382, 0.0301], ["Sc", 0.1429, 0.4462, 0.7253], ["O", 0.7601, 0.8817, 0.3991], ["O", 0.7167, 0.3767, 0.1483], ["O", 0.4688, 0.522, 0.2162], ["Ta", 0.755, 0.5012, 0.2584], ["Sc", 0.2922, 0.254, 0.5149], ["Sc", 0.9127, 0.5728, 0.9751], ["Sc", 0.2291, 0.9887, 0.7099], ["O", 0.5877, 0.5603, 0.6604], ["O", 0.3899, 0.5926, 0.5261], ["O", 0.6261, 0.1478, 0.1274], ["Ta", 0.2469, 0.548, 0.4448], ["O", 0.0673, 0.0753, 0.7113], ["Sc", 0.4826, 0.0863, 0.6169], ["Ta", 0.9952, 0.1706, 0.6059], ["O", 0.01, 0.4587, 0.8507], ["O", 0.5677, 0.6184, 0.0001], ["O", 0.3138, 0.3847, 0.6577], ["O", 0.9698, 0.8504, 0.5062], ["O", 0.8148, 0.5944, 0.1284], ["O", 0.202, 0.3336, 0.1247], ["O", 0.6659, 0.0563, 0.579], ["O", 0.0982, 0.181, 0.0081], ["Ta", 0.3296, 0.4135, 0.2095], ["Sc", 0.1569, 0.6307, 0.1149], ["O", 0.3137, 0.1508, 0.6787], ["O", 0.0434, 0.49, 0.0776], ["O", 0.5151, 0.7656, 0.427], ["O", 0.9782, 0.9246, 0.0104], ["O", 0.4139, 0.9204, 0.63], ["Sc", 0.4914, 0.8584, 0.7955], ["Ta", 0.9392, 0.8458, 0.8603], ["O", 0.4267, 0.1562, 0.4537], ["O", 0.8356, 0.953, 0.8009], ["O", 0.006, 0.3397, 0.6509], ["O", 0.0872, 0.6894, 0.9528], ["O", 0.7032, 0.167, 0.9212], ["O", 0.0984, 0.8438, 0.7849], ["Ta", 0.7422, 0.6248, 0.7213], ["O", 0.9504, 0.7232, 0.299], ["O", 0.4392, 0.4304, 0.8482], ["Sc", 0.5369, 0.0675, 0.9846], ["O", 0.5807, 0.9812, 0.3333], ["Ta", 0.6143, 0.8224, 0.2979], ["O", 0.8173, 0.4784, 0.6382], ["O", 0.5268, 0.2385, 0.7173], ["O", 0.2854, 0.897, 0.3474], ["O", 0.8781, 0.1608, 0.1544], ["O", 0.4191, 0.0408, 0.1318], ["Sc", 0.7234, 0.0872, 0.7619], ["Sc", 0.284, 0.1653, 0.0862], ["Ta", 0.4386, 0.6326, 0.0949], ["Sc", 0.6659, 0.7648, 0.9898], ["O", 0.7769, 0.5282, 0.8571], ["Sc", 0.0225, 0.0564, 0.1219], ["O", 0.9706, 0.9485, 0.254], ["O", 0.3068, 0.5216, 0.0635], ["O", 0.7115, 0.6735, 0.3312], ["O", 0.8967, 0.3142, 0.9662], ["O", 0.546, 0.8884, 0.9686], ["Sc", 0.3058, 0.8985, 0.1714], ["O", 0.1442, 0.7898, 0.1888], ["Ta", 0.0761, 0.3448, 0.9846], ["O", 0.194, 0.036, 0.1617], ["O", 0.8944, 0.0999, 0.4835]]}, "run_times": ["r²SCAN and HSE06 on the channel's crystal in our DFT code (8 atoms): 8 s on 16 vCPUs (Intel Xeon).", "melt, quench and vibrations of the glass with PET-MAD, 6 runs (104 atoms): 848 to 2,731 s each on 4 vCPUs (AMD EPYC, Intel Xeon).", "r²SCAN relaxation of the glass in our DFT code, 6 runs (104 atoms): 116 to 658 s each on 16 vCPUs (AMD EPYC, Intel Xeon).", "levels of the glass in our DFT code, once with HSE06 and twice with dielectric-dependent PBE0, 6 runs (104 atoms): 251 to 586 s each on 16 vCPUs (AMD EPYC, Intel Xeon).", "melt and quench of the insulator on the channel with PET-MAD, 10 runs (273 atoms): 531 to 1,534 s each on 16 vCPUs (AMD EPYC, Intel Xeon).", "r²SCAN relaxation of the stack in our DFT code, 10 runs (369 atoms): 210 to 668 s each on 16 vCPUs (Intel Xeon)."]}